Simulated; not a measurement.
{"formula": "CuMn2InSe4", "space_group": "I-42m", "property": "dielectric response", "method": {"name": "r²SCAN+rVV10 finite displacements for the vibrations and the Born charges, by forces and Berry phases, and HSE06 perturbation theory for the electronic permittivity, at 0 K, in its magnetic order", "program": "dft", "known_error": "In our tests of this method on magnetic insulators in which HSE06 gave a value, most of them with a U, the electronic permittivity was typically 5% from the measured one (12 crystals, whose mean errors reached 10%), and the static one typically 7% (15, many measured at room temperature, whose mean errors reached 21%)."}, "notes": ["Perturbation theory here doesn't take r²SCAN with spin, so the electronic permittivity is HSE06's, on the same structure.", "The indices and the reflectance, at normal incidence, hold well below the gap and above the vibrations, and the polarisability is by Clausius and Mossotti's relation. A single permittivity is a mean over directions, and the single index and the reflectance follow from the mean electronic permittivity. The principal indices are listed lowest first, and the birefringence is their spread.", "Tensors have x along a and y in the plane of a and b, and a Born tensor is that of the atom at its site's listed position, with a row for each direction of the field.", "The listed frequencies are harmonic, at Γ and transverse, with each degenerate set given once. Stability away from Γ wasn't calculated.", "The static permittivity is for a cell that keeps its shape, so it leaves out any part from a piezoelectric strain.", "The remaining notes are on the crystal's structure and ground state.", "Without a U, the gap in r²SCAN+rVV10 of a compound with moments on an open d shell can be several times too narrow.", "r²SCAN+rVV10 can choose the wrong magnetic order, or give one to a crystal that really has none."], "caution": "Some of these results are doubtful; see the notes after them.", "structure": {"cell": {"a": 5.783, "c": 11.627}, "sites": [["Cu", "2a", 0, 0, 0], ["Mn", "4d", 0, 0.5, 0.25], ["In", "2b", 0, 0, 0.5], ["Se", "8i", 0.2359, 0.2359, 0.1246]], "relaxed_in": "r²SCAN+rVV10", "starting_structure": "a calculated one from the Alexandria database"}, "values": {"static_permittivity": 9.0, "electronic_permittivity": 6.5, "ionic_permittivity": 2.5, "refractive_index": 2.55, "principal_refractive_indices": [2.535, 2.556, 2.556], "birefringence": 0.02, "reflectance_below_the_gap": 0.191, "electronic_polarisability_Å3_per_formula_unit": 30.0, "static_permittivity_tensor": [[8.76, 0, 0], [0, 8.76, 0], [0, 0, 9.48]], "electronic_permittivity_tensor": [[6.53, 0, 0], [0, 6.53, 0], [0, 0, 6.43]], "born_charges_e": [{"site": "Cu", "mean": 0.88, "tensor": [[0.85, 0, 0], [0, 0.85, 0], [0, 0, 0.93]]}, {"site": "Mn", "mean": 1.83, "tensor": [[1.77, -0.18, 0], [0.18, 1.77, 0], [0, 0, 1.96]]}, {"site": "In", "mean": 2.88, "tensor": [[2.83, 0, 0], [0, 2.83, 0], [0, 0, 2.97]]}, {"site": "Se", "mean": -1.86, "tensor": [[-1.81, 0.16, 0.34], [0.16, -1.81, 0.34], [0.18, 0.18, -1.95]]}], "infrared_active_frequencies_cm-1": [56, 65, 72, 158, 165, 202, 212, 219, 220, 225], "permittivity_that_each_adds": [0.06, 0.19, 0.04, 0.02, 0.18, 0.78, 0.22, 0.43, 0.0, 0.58], "other_optical_frequencies_cm-1": [80, 170, 173, 183, 233], "highest_polar_longitudinal_frequency_cm-1": 250}, "ground_state": {"method": "r²SCAN+rVV10", "program": "dft", "energy_above_hull_meV_per_atom": 17, "magnetic_order": "antiferromagnetic"}, "notes_on_the_results": {"notes": ["Of the 2.50 that the ions add to the mean permittivity, 0.78 comes from the vibration at 202 cm⁻¹ (kinetic energy 54% Se and 38% In), 0.58 from that at 225 cm⁻¹ (55% Mn and 45% Se) and 0.43 from that at 219 cm⁻¹ (70% Mn and 27% Se). The lowest vibration that adds 0.1 or more is at 65 cm⁻¹ (35% In, 34% Cu and 31% Se), and adds 0.19. The polar vibrations' mean frequency, weighted by what each adds and taken over inverse squares, is 154 cm⁻¹. That leaves out those under 65 cm⁻¹, which together add only 0.06.", "The lowest optical vibration's kinetic energy is 44% Se, 25% Mn and 25% Cu, and the highest one's 53% Se and 47% Mn.", "Where the gap without exact exchange is narrow or closed, as it is here, HSE06's electronic permittivity can be far off.", "For comparison, the crystal was relaxed again and calculated wholly in PBEsol, with a U of 3.9 eV on Mn, without dispersion forces. Its volume there is 1.9% larger. Its gap on the k-mesh is then 0.71 eV. That gives a mean electronic permittivity of 8.58 and a static one of 11.0, with the lowest vibration at 56 cm⁻¹. That relaxation, and any run in PBEsol with phonons or Berry phases, count in this record's times, but not in its values."]}, "run_times": {"this_property": ["r²SCAN+rVV10 finite-difference Γ-point phonons with their ground state (8 atoms, 147 k-points, spin-polarised): 2.9 min on 16 vCPUs (AMD EPYC).", "r²SCAN+rVV10 single point with Berry-phase polarisation, 11 runs (8 atoms, 7×7×7 k-mesh, spin-polarised): 11 to 42 s each on 16 vCPUs (AMD EPYC), summing to 6.0 min.", "HSE06 single point (8 atoms, 75 k-points, spin-polarised): 45 s on 16 vCPUs (AMD EPYC).", "HSE06 DFPT permittivity and Born charges with their ground state (8 atoms, 75 k-points, further k-points of its own for the field's response, spin-polarised): 14 min on 32 vCPUs (AMD EPYC).", "PBEsol+U single point, 3 runs (8 atoms, spin-polarised): from 13 s (75 k-points) to 22 s (256 k-points) on 4 vCPUs (AMD EPYC), summing to 55 s.", "PBEsol+U relaxation (8 atoms, 5×5×5 k-mesh, spin-polarised, 5 steps): 29 s on 4 vCPUs (AMD EPYC).", "PBEsol+U single point with band energies (8 atoms, 200 k-points, bands at 97 k-points, spin-polarised): 21 s on 16 vCPUs (AMD EPYC).", "PBEsol+U single point with band energies (8 atoms, 200 k-points, bands at 3 k-points, spin-polarised): 19 s on 4 vCPUs (AMD EPYC).", "PBEsol+U DFPT Γ-point phonons, permittivity and Born charges with their ground state (8 atoms, 200 k-points, 800-point k-mesh for the field's response in a reduced basis, spin-polarised): 14 min on 16 vCPUs (AMD EPYC).", "PBEsol+U DFPT permittivity and Born charges with their ground state (8 atoms, 800 k-points, further k-points of its own for the field's response, spin-polarised): 2.4 min on 16 vCPUs (AMD EPYC).", "Together these used 15 vCPU-hours."]}}